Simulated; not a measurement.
{"material": "amorphous SiO₂/largely crystalline HfO₂ with an oxide layer of 75% Ge and 25% Be", "family": "dipole layers between amorphous silica and largely crystalline hafnia", "design": {"dopant": "Ge", "codopant": "Be", "share": 25}, "added_cations_1e14_per_cm2": {"Be": 1.81, "Ge": 5.44}, "method": "Learned potentials made this structure. NEP89 quenched the two films, and PET-MAD relaxed them, and then, with every mass set to 25 u, melted the middle of the stack at 5000 K, held it at 3200 K for 4.5 ps, cooled it to 1400 K in 9 ps and then to 100 K, and relaxed it. r²SCAN at 500 eV (PAW, Γ point, dipole correction) then relaxed it for up to 12 steps, towards 0.12 eV/Å. Atoms tagged 0 stayed where the potentials put them, and those tagged 2 moved as one body. The undoped stacks' and crystalline oxides' values were calculated beforehand in the DFT code, with the same PAW files. A threshold shift is the vacuum step of a blank, which is the same stack with a layer of HfO₂, less this stack's.", "check_against_measurements": "This method missed its check: for six elements, differences between mean shifts were 0.32 V off, where 0.25 was allowed and predicting no change gives 0.44. That supports a large change's direction, and not its size. The other quantities are unchecked. No measured shift was compared for Be. No measured shift was compared for Ge.", "limits": "There is no silicon channel, gate metal or fixed charge, and the layer was put at the interface by hand. The potentials have no explicit long-range electrostatics. PET-MAD's energies favour large dipoles more than r²SCAN's do, so it probably exaggerates differences between layers. The slab's free faces can set its gap. The melt's height is fixed by an assumed volume for each oxide, which the added thickness mostly repeats.", "note": "This is one small glass. Its step scatters from glass to glass by 0.6 to 1.2 V, depending on the layer, so only the mean of many is a prediction. A state's shares are as the DFT code divides it among the atoms, and another division would give other shares.", "zero_of_the_shifts": "The blank only adds HfO₂ to HfO₂, which should shift nothing, yet its vacuum step lies 0.26 ± 0.05 V from that of the stack with no layer, for an unknown cause. So the zero of these shifts is unsure by about that much, and those from the blank were mostly more negative than the measured ones. This layer's mean shift is negative from the blank and positive from the stack with no layer, so the calculation doesn't show which way it moves a threshold.", "threshold_shift_of_all_cells_V": {"mean": -0.013, "standard_error": 0.083, "cells": 125, "mean_from_the_stack_with_no_layer": 0.26}, "r2SCAN": {"vacuum_step_hafnia_less_silica_eV": -3.172, "slab_gap_eV": 3.171, "highest_filled_state_shares": {"Si": 0.03, "O": 0.95, "Hf": 0.0, "Ge": 0.0, "Be": 0.01}, "lowest_empty_state_shares": {"Si": 0.0, "O": 0.44, "Hf": 0.47, "Ge": 0.09, "Be": 0.0}, "threshold_shift_V": 1.319, "largest_force_left_eV_per_angstrom": 0.101, "dopants": {"Be": {"effective_coordination_number": 2.88, "oxygen_bond_angstrom": 1.528, "share_of_its_oxygens_on_Si": 0.33, "share_of_its_oxygens_on_Hf": 0.5}, "Ge": {"effective_coordination_number": 4.48, "oxygen_bond_angstrom": 1.803, "share_of_its_oxygens_on_Si": 0.08, "share_of_its_oxygens_on_Hf": 0.88}}, "Si_O_Si_bridges": 44, "oxygens_on_one_Si": 8, "O_O_bonds": 0}, "structure_from_the_learned_potentials": {"cell_angstrom": [10.5, 10.5, 29.0], "elements": "Si Si Si O O O O O Si O O O O O O O O O Si O Si O O O Si O O O O O Si O Si O O Si Si O Si Si Si O O O Si O O O Si O O Si O Si Si O O O O O O O O Si O O O Si Si O Si Si Hf O O Hf Hf O Hf O O O O O O Hf O Hf O Hf Hf O O Hf Hf O O O O Hf O O Hf O O O O Hf Hf Hf O Hf O O O O O Hf O O O O O Hf O Hf Hf O Hf O O O Hf O Hf O O O O O Hf O O O Ge O Ge Ge Be Ge Ge O O O O O O Be Ge O O O O O O O", "tags": "1010001100100101101101001010101101011000111101100110110100011001010110001221222122211212222212121222111211211122111121211121212211112222212111211111111111111111111111", "positions_angstrom": [[6.09, 7.778, 11.365], [5.356, 6.507, 6.008], [5.496, 1.691, 9.312], [4.18, 5.397, 5.848], [1.628, 4.806, 5.776], [1.114, 8.47, 7.943], [0.727, 3.376, 9.701], [3.273, 8.094, 17.297], [8.049, 5.33, 6.22], [6.78, 2.412, 8.673], [7.599, 8.264, 11.692], [6.089, 2.103, 6.156], [2.906, 4.525, 8.072], [2.634, 2.752, 12.239], [0.042, 10.028, 6.144], [6.921, 0.278, 12.348], [3.354, 4.833, 15.518], [6.75, 5.894, 5.415], [2.822, 5.604, 9.34], [5.136, 8.937, 11.98], [1.043, 8.726, 6.35], [5.717, 7.837, 9.801], [2.514, 9.02, 5.791], [9.442, 9.755, 8.477], [0.842, 1.813, 9.56], [4.476, 9.098, 7.695], [3.767, 1.03, 14.222], [7.927, 3.803, 6.729], [1.567, 0.096, 12.57], [8.487, 1.21, 6.926], [0.226, 4.648, 10.556], [2.373, 1.402, 9.928], [0.017, 8.71, 9.1], [0.09, 4.457, 12.103], [3.513, 2.834, 6.135], [0.316, 10.328, 11.572], [7.969, 9.544, 12.658], [0.571, 7.324, 5.69], [4.574, 1.642, 6.508], [4.758, 7.742, 8.529], [3.383, 1.94, 11.087], [9.516, 9.912, 12.413], [5.898, 0.292, 10.024], [4.67, 2.639, 10.339], [0.358, 5.767, 6.129], [10.416, 1.139, 10.716], [0.72, 9.196, 10.474], [5.62, 6.753, 7.591], [9.351, 6.058, 8.655], [1.385, 5.742, 10.09], [9.265, 5.005, 9.865], [4.083, 9.208, 6.114], [3.834, 5.251, 10.589], [2.962, 7.435, 14.15], [9.804, 0.37, 7.348], [9.611, 7.442, 9.416], [4.896, 7.964, 5.389], [0.142, 5.61, 7.75], [4.504, 1.344, 8.113], [7.771, 9.223, 14.203], [3.226, 6.671, 12.767], [0.369, 1.413, 8.052], [4.37, 0.25, 5.69], [4.295, 5.598, 12.109], [9.456, 5.36, 5.394], [9.127, 3.77, 14.308], [3.315, 7.041, 8.695], [2.391, 0.037, 13.966], [5.522, 10.46, 11.575], [8.207, 6.273, 7.541], [3.06, 4.377, 6.448], [7.349, 2.369, 7.137], [9.683, 7.13, 17.854], [9.779, 5.191, 23.554], [6.282, 7.998, 23.61], [7.876, 10.155, 19.551], [1.032, 9.149, 23.179], [9.781, 10.441, 23.556], [8.029, 3.898, 23.183], [9.816, 3.766, 19.602], [1.031, 7.679, 21.788], [1.029, 5.154, 21.596], [2.779, 5.191, 23.55], [0.622, 8.591, 18.662], [4.125, 0.697, 11.827], [2.781, 1.315, 22.08], [5.877, 8.942, 19.189], [8.032, 9.148, 23.183], [6.277, 2.748, 23.611], [6.28, 1.312, 22.085], [1.03, 3.899, 23.178], [8.028, 2.427, 21.797], [6.288, 0.986, 19.916], [2.781, 6.565, 22.08], [6.764, 2.29, 17.924], [4.539, 10.404, 21.598], [2.763, 1.146, 19.911], [2.781, 8.001, 23.606], [4.536, 5.155, 21.598], [4.531, 3.899, 23.181], [1.202, 6.356, 17.85], [2.843, 3.825, 19.685], [1.059, 10.431, 19.425], [8.031, 7.678, 21.794], [4.428, 7.283, 15.049], [8.256, 3.285, 17.154], [8.03, 5.152, 21.6], [1.357, 5.192, 15.981], [8.192, 10.02, 15.941], [2.797, 2.388, 18.096], [4.533, 7.679, 21.792], [9.778, 1.313, 22.083], [2.831, 9.138, 19.666], [7.536, 0.396, 17.748], [1.706, 6.882, 14.968], [6.044, 1.935, 16.074], [8.03, 10.402, 21.601], [3.116, 3.222, 14.125], [6.28, 5.189, 23.557], [9.684, 0.548, 19.864], [1.442, 3.84, 17.584], [1.213, 1.012, 17.763], [1.029, 10.404, 21.596], [5.149, 5.554, 15.99], [9.784, 8.0, 23.606], [4.473, 10.333, 19.485], [4.534, 9.149, 23.181], [1.028, 2.428, 21.789], [1.081, 4.839, 19.426], [9.136, 8.451, 16.57], [6.047, 6.354, 19.997], [9.84, 6.24, 19.908], [6.282, 6.562, 22.084], [4.531, 2.429, 21.791], [9.78, 6.564, 22.082], [6.281, 10.439, 23.559], [2.782, 10.441, 23.549], [4.833, 2.799, 18.484], [2.778, 2.751, 23.604], [1.53, 0.504, 15.188], [4.834, 4.528, 19.562], [4.054, 0.472, 17.632], [9.781, 2.75, 23.608], [4.704, 5.433, 17.864], [8.522, 4.342, 15.78], [5.41, 9.885, 15.754], [4.711, 8.46, 16.407], [4.549, 1.031, 15.93], [0.554, 0.798, 16.274], [8.402, 4.797, 19.681], [6.7, 7.345, 18.708], [1.225, 3.865, 14.445], [9.779, 5.546, 16.367], [9.596, 0.734, 15.921], [6.883, 3.812, 19.519], [2.607, 6.44, 19.906], [6.083, 7.45, 16.987], [10.392, 3.981, 13.5], [2.248, 7.71, 18.713], [7.924, 5.938, 18.273], [5.741, 6.348, 12.005], [3.407, 2.441, 16.143], [8.242, 8.269, 19.015], [6.909, 4.982, 15.522], [2.946, 9.032, 14.101], [4.466, 4.409, 13.194]]}, "structure_after_r2SCAN": {"cell_angstrom": [10.5, 10.5, 29.0], "elements": "Si Si Si O O O O O Si O O O O O O O O O Si O Si O O O Si O O O O O Si O Si O O Si Si O Si Si Si O O O Si O O O Si O O Si O Si Si O O O O O O O O Si O O O Si Si O Si Si Hf O O Hf Hf O Hf O O O O O O Hf O Hf O Hf Hf O O Hf Hf O O O O Hf O O Hf O O O O Hf Hf Hf O Hf O O O O O Hf O O O O O Hf O Hf Hf O Hf O O O Hf O Hf O O O O O Hf O O O Ge O Ge Ge Be Ge Ge O O O O O O Be Ge O O O O O O O", "tags": "1010001100100101101101001010101101011000111101100110110100011001010110001221222122211212222212121222111211211122111121211121212211112222212111211111111111111111111111", "positions_angstrom": [[5.955, 7.754, 11.398], [5.356, 6.507, 6.008], [5.492, 1.692, 9.308], [4.18, 5.397, 5.848], [1.628, 4.806, 5.776], [1.114, 8.47, 7.943], [0.745, 3.399, 9.686], [3.015, 8.011, 17.285], [8.049, 5.33, 6.22], [6.78, 2.412, 8.673], [7.444, 8.235, 11.804], [6.089, 2.103, 6.156], [2.906, 4.525, 8.072], [2.586, 2.865, 12.142], [0.042, 10.028, 6.144], [6.727, 0.268, 12.417], [3.085, 4.776, 15.514], [6.75, 5.894, 5.415], [2.819, 5.599, 9.331], [4.971, 8.927, 11.926], [1.043, 8.726, 6.35], [5.701, 7.791, 9.818], [2.514, 9.02, 5.791], [9.442, 9.755, 8.477], [0.796, 1.832, 9.552], [4.476, 9.098, 7.695], [3.387, 1.026, 14.18], [7.927, 3.803, 6.729], [1.22, 0.279, 12.713], [8.487, 1.21, 6.926], [0.219, 4.658, 10.535], [2.309, 1.375, 9.934], [0.017, 8.71, 9.1], [0.03, 4.447, 12.081], [3.513, 2.834, 6.135], [0.131, 10.395, 11.558], [7.799, 9.56, 12.689], [0.571, 7.324, 5.69], [4.574, 1.642, 6.508], [4.758, 7.742, 8.529], [3.331, 1.966, 11.043], [9.307, 9.959, 12.343], [5.836, 0.289, 10.046], [4.645, 2.633, 10.329], [0.358, 5.767, 6.129], [10.304, 1.204, 10.679], [0.644, 9.258, 10.51], [5.62, 6.753, 7.591], [9.351, 6.058, 8.655], [1.386, 5.752, 10.095], [9.255, 4.995, 9.85], [4.083, 9.208, 6.114], [3.825, 5.182, 10.577], [2.694, 7.356, 13.995], [9.804, 0.37, 7.348], [9.627, 7.434, 9.432], [4.896, 7.964, 5.389], [0.142, 5.61, 7.75], [4.504, 1.344, 8.113], [7.657, 9.29, 14.259], [2.994, 6.471, 12.704], [0.369, 1.413, 8.052], [4.37, 0.25, 5.69], [4.197, 5.515, 12.118], [9.456, 5.36, 5.394], [8.908, 3.785, 14.209], [3.315, 7.041, 8.695], [2.152, -0.123, 13.958], [5.377, 10.455, 11.569], [8.207, 6.273, 7.541], [3.06, 4.377, 6.448], [7.349, 2.369, 7.137], [9.422, 7.125, 17.798], [9.488, 5.155, 23.513], [5.991, 7.962, 23.568], [7.598, 10.166, 19.481], [0.741, 9.113, 23.137], [9.49, 10.405, 23.514], [7.738, 3.862, 23.142], [9.509, 3.765, 19.526], [0.74, 7.643, 21.747], [0.738, 5.119, 21.555], [2.488, 5.155, 23.509], [0.352, 8.541, 18.697], [4.002, 0.719, 11.835], [2.49, 1.279, 22.039], [5.606, 8.94, 19.124], [7.742, 9.112, 23.142], [5.986, 2.712, 23.569], [5.989, 1.276, 22.044], [0.739, 3.863, 23.137], [7.737, 2.391, 21.755], [6.016, 0.962, 19.863], [2.49, 6.529, 22.039], [6.444, 2.299, 17.825], [4.248, 10.368, 21.556], [2.475, 1.113, 19.902], [2.49, 7.965, 23.564], [4.245, 5.119, 21.557], [4.24, 3.863, 23.139], [0.932, 6.339, 17.812], [2.542, 3.822, 19.658], [0.787, 10.38, 19.414], [7.74, 7.642, 21.753], [4.121, 7.264, 14.969], [7.898, 3.287, 17.003], [7.739, 5.116, 21.559], [1.109, 5.16, 15.92], [8.21, 10.144, 15.907], [2.498, 2.372, 18.089], [4.242, 7.643, 21.751], [9.487, 1.277, 22.042], [2.569, 9.1, 19.644], [7.364, 0.451, 17.663], [1.46, 6.846, 14.881], [5.62, 1.938, 16.037], [7.739, 10.367, 21.559], [2.89, 3.205, 14.065], [5.989, 5.153, 23.516], [9.409, 0.528, 19.842], [1.14, 3.823, 17.559], [0.972, 0.947, 17.762], [0.738, 10.368, 21.555], [4.912, 5.528, 15.814], [9.493, 7.964, 23.565], [4.198, 10.311, 19.454], [4.243, 9.113, 23.14], [0.737, 2.392, 21.748], [0.788, 4.818, 19.369], [9.082, 8.561, 16.576], [5.755, 6.358, 19.939], [9.547, 6.233, 19.873], [5.991, 6.526, 22.043], [4.24, 2.393, 21.75], [9.489, 6.528, 22.041], [5.99, 10.403, 23.518], [2.491, 10.405, 23.508], [4.522, 2.776, 18.484], [2.488, 2.715, 23.563], [1.548, -0.148, 15.43], [4.533, 4.545, 19.478], [3.772, 0.461, 17.636], [9.49, 2.714, 23.566], [4.541, 5.347, 17.722], [8.274, 4.364, 15.665], [4.943, 9.858, 15.629], [4.4, 8.413, 16.348], [4.144, 0.976, 15.899], [0.534, 0.592, 16.262], [8.099, 4.799, 19.615], [6.414, 7.338, 18.63], [0.991, 3.805, 14.421], [9.518, 5.545, 16.314], [9.637, 0.82, 15.747], [6.588, 3.812, 19.451], [2.358, 6.406, 19.867], [5.804, 7.448, 16.907], [10.205, 3.952, 13.437], [1.98, 7.681, 18.686], [7.648, 5.947, 18.215], [5.589, 6.354, 12.093], [2.979, 2.361, 16.115], [7.954, 8.279, 18.926], [6.71, 5.077, 15.382], [2.712, 8.906, 13.641], [4.382, 4.409, 13.32]]}, "run_times": ["melt and quench of 2 cells with the learned potential PET-MAD, 64 runs (166 atoms): 2,776 to 7,722 s each on 4 vCPUs (AMD EPYC, Intel Xeon).", "r²SCAN relaxation, 128 runs (166 atoms): 108 to 814 s each on 16 vCPUs (AMD EPYC, Intel Xeon).", "HSE06 single point, 4 runs (166 atoms): 473 to 689 s each on 16 vCPUs (AMD EPYC)."]}